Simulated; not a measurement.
{"formula": "LiBiB2O5", "space_group": "C2/c", "property": "Bader charges", "method": {"name": "r²SCAN, with Bader's analysis of the density", "program": "our DFT code", "known_error": "In our tests on over 100 crystals, our DFT code's and VASP's mean charges of an element differed by 0.01 e in the median, and by about 0.3 e at most, in perchlorates, where our DFT code's match a calculation with all the electrons."}, "notes": ["Sites are numbered by element in the order of the structure's list, and are given only where an element's atoms differ by 0.05 e or more.", "A Bader charge is not an oxidation state: in a salt it's usually smaller, and in an alloy it also counts how the atoms share the space.", "Our own script averages the atoms' charges, and gives any maximum of the density on a bond between two like atoms of a non-metal or metalloid to those atoms.", "The values leave out spin–orbit coupling.", "The remaining notes are on the crystal's structure and ground state.", "With spin–orbit coupling a gap in r²SCAN is usually too narrow, so it needn't be nearer the real one than the gap without."], "caution": "The crystal's structure or ground state is in some doubt; see the notes after the results.", "structure": {"cell": {"a": 7.492, "b": 9.655, "c": 6.361, "beta": 111.02}, "sites": [["Li", "4e", 0, 0.0887, 0.25], ["Bi", "4e", 0, 0.7568, 0.25], ["B", "8f", 0.1581, 0.3741, 0.2384], ["O", "4e", 0, 0.4466, 0.25], ["O", "8f", 0.1369, 0.2427, 0.1512], ["O", "8f", 0.1648, 0.0672, 0.691]], "relaxed_in": "r²SCAN", "starting_structure": "a calculated one from the Alexandria database"}, "values": {"mean_charges_e": {"Li": 0.92, "Bi": 2.0, "B": 2.41, "O": -1.55}, "charges_of_unlike_sites_e": {"O1": -1.65, "O2": -1.54, "O3": -1.5}, "mean_basin_volumes_Å3": {"Li": 3.3, "Bi": 19.3, "B": 1.7, "O": 16.3}}, "ground_state": {"method": "r²SCAN", "program": "our DFT code", "energy_above_hull_meV_per_atom": 53, "magnetic_order": "none"}, "notes_on_the_results": {"notes": ["The remaining notes are on the crystal's structure and ground state.", "Another structure of this formula, one from the Materials Project in space group P2_1/c, lies 9 meV per atom below the crystal.", "Without spin–orbit coupling, a wide gap in r²SCAN of an oxide of Bi is typically within about 10% of the measured edge of absorption."]}, "run_times": {"this_property": ["Our DFT code, r²SCAN single point with Bader charges (18 atoms, 180 k-points): 11 s on 16 vCPUs (Intel Xeon)."]}}